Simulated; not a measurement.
{"formula": "Pd3Se2", "space_group": "R32", "property": "surface energy and work function", "of": {"face": "(1 1 -2 0)", "terminations": ["half a plane of Pd, with 2 Se at 1.62 Å beneath it as cut", "half a plane of Pd, with 2 Pd at 0.80 Å beneath it as cut"]}, "method": {"name": "r²SCAN on a slab", "program": "dft", "known_error": "In our r²SCAN tests, work functions were 0.2 eV too low on average and up to 0.7 (37 faces of 16 crystals), and five elements' mean surface energies within 21% of measurement; compounds' are untested."}, "notes": ["The surface stress is rough: in our test on one face of a metal, it went from 0.8 to 1.9 N/m with the mesh and the thickness.", "The cut leaves half of one plane on each side, and a face that ends in a whole plane can have very different values.", "The cut breaks 13.7 Pd–Se (2.54 to 2.56 Å) and 6.8 Pd–Pd (2.78 to 2.80 Å) bonds per nm², for the two new faces together.", "The slab's two sides differ, so its energy and stress are their means, and any pair of numbers is in the order of the terminations.", "The slab is bare and stoichiometric. A learned potential (PET-OMat) chose its cut and starting positions, from which r²SCAN relaxed it, with its middle held. A reconstruction may have been missed, and no other thickness was tried."], "caution": "Some of these results are doubtful; see the notes after them.", "values": {"mean_surface_energy_J_per_m2": 0.8, "work_function_eV": [4.65, 4.97], "mean_tensile_surface_stress_averaged_over_directions_N_per_m": 0.3, "outer_atoms_move_out_from_slab_middle_A": [{"Pd": -0.12}, {"Pd": -1.28}]}, "structure": {"cell": {"a": 6.458, "c": 7.854}, "sites": [["Pd", "9d", 0.2504, 0, 0], ["Se", "6c", 0, 0, 0.2528]], "relaxed_in": "r²SCAN", "starting_structure": "a calculated one from the Open Quantum Materials Database", "slab": {"atoms": 50, "thickness_A": 16.1, "surface_cell": {"a": 4.56, "b": 12.86, "gamma": 90.4}}}, "ground_state": {"method": "r²SCAN", "program": "dft", "energy_above_hull_meV_per_atom": 16, "magnetic_order": "none"}, "notes_on_the_results": {"notes": ["Relaxing moves Pd atoms by up to 1.3 Å, so the values are of a face that has rearranged, and may no longer end as it was cut.", "Another cut of this face gives 0.77 J/m², as the mean of its two sides.", "The remaining notes are on the crystal's structure and ground state.", "Learned potentials relaxed some other structures of this formula and put them higher, and DFT didn't calculate them, so one may still be lower."]}, "run_times": {"this_property": ["The learned potential PET-OMat, first guess at the structure, which DFT may not use (5 atoms): 7 s on 4 vCPUs (AMD EPYC).", "The learned potential PET-OMat, screening and relaxations of candidate slabs, 3 runs (at most 112 atoms): from 39 s (1 face) to 4.2 min (12 faces) on 16 vCPUs, summing to 6.1 min.", "r²SCAN relaxation in a fixed cell, 2 runs (cell with vacuum): 4 s (15 atoms, 64 k-points, 4 steps) and 9 s (50 atoms, 24 k-points, 6 steps) on one H100 GPU.", "r²SCAN single point, 3 runs: from 63 s (5 atoms, 2,160 k-points) to 2.9 min (10 atoms, 1,260 k-points) on 4 vCPUs (Intel Xeon 6975P-C), summing to 5.2 min.", "r²SCAN single point (50 atoms, 60 k-points, cell with vacuum): 10 s on one H100 GPU.", "r²SCAN relaxation in a fixed cell, 3 runs (cell with vacuum): from 55 s (25 atoms, 48 k-points, 4 steps) to 3.6 min (50 atoms, 24 k-points, 7 steps) on 16 vCPUs (AMD EPYC), summing to 5.6 min.", "r²SCAN single point, 4 runs: from 48 s (25 atoms, 108 k-points, cell with vacuum) to 4.0 min (50 atoms, 60 k-points, cell with vacuum) on 16 vCPUs (AMD EPYC), summing to 7.5 min.", "r²SCAN single point, 2 runs (5 atoms, 2,268 k-points): 2.2 min each on 4 vCPUs (AMD EPYC).", "Together these used 5.8 vCPU-hours and 22 s of an H100.", "These runs were for 5 cuts of its faces together."]}}